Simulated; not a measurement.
{"material": "amorphous Nb₀.₆Ga₀.₄O₂.₁ on GaN", "family": "amorphous insulators on GaN and silicon carbide", "design": {"channel": "GaN", "host": "Nb", "guest": "Ga", "share": 0.4, "nitrogen": 0}, "what": "one cell of amorphous Nb₀.₆Ga₀.₄O₂.₁", "formula": "Ga14Nb20O71", "method": "Quenched from the melt with the learned potential PET-MAD, which also gave the vibrations, and relaxed with its cell in r²SCAN (our DFT code). The gap with vibrations is from one snapshot, so its difference from the gap at rest is noisy. A gap is at Γ. It passes over one filled level for every 20 anions, and up to as many empty ones that are spread over fewer than ten atoms. The number of empty levels that are passed over is 1 in r²SCAN, 1 in HSE06, and in dielectric-dependent PBE0 1 at rest and 3 in the snapshot. So those four gaps may not all end on the same level. With 1 empty level passed over in each, and the same filled ones, the gaps would be 3.53, 4.61, 5.60 and 5.03 eV. Our DFT code is version 0.2.0, and VASP is version 6.6.1, in our patched build r10. PET-MAD gives forces in two ways, as the gradient of its energy and by a quicker direct prediction, which needn't agree with it. This cell was quenched with the gradient, and the glasses in the method's own check against measurements with the direct forces. The optical permittivity is from r²SCAN in VASP.", "check_against_measurements": {"summary": "Barriers for holes were compared with 18 photoemission values from three groups, mostly of simple oxides on GaN. A change of insulator within one group's values was 0.63 eV off, against 1.03 eV for predicting no change, but among the metal oxides alone it was hardly better than predicting no change. Barriers for electrons failed the same check (1.6 eV off, no better than no change), and oxynitrides, the interface's own dipole and the other properties are unchecked.", "properties": {"barrier for holes": {"bar": "missed, with an error in a change of 0.63 eV, where 0.5 was allowed and predicting no change gives 1.03", "least_change_taken_as_resolved": "0.65 eV"}}, "failed": {"barrier for electrons": "an error in a change of 1.63 eV, against a bar of 0.50 and 1.60 for predicting no change"}}, "known_limit": "Against 12 measured cases on GaN and SiC, ten of this method's conduction edges were within about 0.8 eV, as often high as low. MgO's was about 3 eV too low, and that of an oxide of Al and Ti 1.5 eV too high. So a change in the barrier for electrons between insulators was no better than predicting none.", "caveats": ["By our own rule, a cell is partly crystallised if its cations' strongest Bragg peak is over half a perfect crystal's. Glassy ones have 0.15 to 0.4 of it, and some lie between.", "The hybrid's gaps of these glasses can miss those of real films by about 2 eV either way. Silica's is 9.9 eV against a measured 8.9 (Afanas'ev and Stesmans, 2000), and MgO's barriers on GaN are 2.3 eV for holes and 0.1 for electrons, against a measured 1.2 and 2.8 (Supardan and colleagues, 2019)."], "quench_ps": 14.1, "partly_crystallised": false, "density_g_cm3": 4.184, "optical_permittivity_zz": 3.656, "gap_ev": {"r2scan": 3.532, "hse06": 4.612, "dielectric_dependent_pbe0": 5.603, "dielectric_dependent_pbe0_with_vibrations": 5.353}, "cations": {"Ga": {"anions_around": 4.357, "median_bond_angstrom": 1.863}, "Nb": {"anions_around": 5.15, "median_bond_angstrom": 1.915}}, "largest_force_left_ev_angstrom": 0.044, "structure_from_learned_potential": {"lattice_angstrom": [[11.828, 0.0, 0.0], [0.0, 11.828, 0.0], [0.0, 0.0, 11.828]], "sites_fractional": [["O", 0.6942, 0.5818, 0.2975], ["O", 0.303, 0.7094, 0.2278], ["O", 0.7355, 0.493, 0.828], ["O", 0.8159, 0.1753, 0.925], ["O", 0.6594, 0.2879, 0.7658], ["O", 0.6584, 0.1672, 0.5476], ["O", 0.2599, 0.2268, 0.971], ["O", 0.1249, 0.6875, 0.6147], ["Nb", 0.4468, 0.5135, 0.5874], ["O", 0.4751, 0.8346, 0.9585], ["Nb", 0.0108, 0.4216, 0.9219], ["O", 0.0358, 0.0968, 0.3296], ["O", 0.1117, 0.1895, 0.5868], ["Nb", 0.8774, 0.1118, 0.3398], ["Nb", 0.0191, 0.1145, 0.6875], ["O", 0.2887, 0.8579, 0.0522], ["Ga", 0.8394, 0.4618, 0.7156], ["O", 0.7841, 0.402, 0.5904], ["O", 0.0236, 0.6421, 0.2039], ["O", 0.4172, 0.0732, 0.0395], ["Ga", 0.1052, 0.4198, 0.3388], ["Ga", 0.4071, 0.7957, 0.1402], ["Nb", 0.6217, 0.8794, 0.9631], ["O", 0.9539, 0.57, 0.9446], ["O", 0.5721, 0.544, 0.4909], ["O", 0.8667, 0.2249, 0.4424], ["Nb", 0.6814, 0.8865, 0.6791], ["O", 0.8427, 0.7794, 0.2518], ["O", 0.4633, 0.9231, 0.2096], ["O", 0.8205, 0.8667, 0.619], ["Ga", 0.2858, 0.4342, 0.814], ["O", 0.5685, 0.2512, 0.9491], ["O", 0.0419, 0.5204, 0.4448], ["O", 0.1936, 0.4843, 0.2313], ["Nb", 0.5792, 0.4009, 0.8481], ["O", 0.9922, 0.3576, 0.2533], ["Ga", 0.9958, 0.7716, 0.2853], ["O", 0.0872, 0.8728, 0.2109], ["O", 0.9598, 0.819, 0.0124], ["Ga", 0.7654, 0.5242, 0.9789], ["O", 0.4669, 0.1123, 0.3589], ["O", 0.0301, 0.2875, 0.0217], ["O", 0.2611, 0.0575, 0.2505], ["Nb", 0.1102, 0.8639, 0.0226], ["Nb", 0.9866, 0.6298, 0.5352], ["Ga", 0.1129, 0.0246, 0.2235], ["Ga", 0.9366, 0.9024, 0.5205], ["O", 0.3792, 0.6551, 0.5416], ["O", 0.1918, 0.3326, 0.4335], ["O", 0.1031, 0.0385, 0.0663], ["Nb", 0.2526, 0.2706, 0.5635], ["O", 0.9313, 0.5803, 0.6699], ["Nb", 0.4071, 0.0684, 0.214], ["Nb", 0.2753, 0.7075, 0.6549], ["O", 0.6819, 0.8184, 0.825], ["O", 0.8751, 0.1702, 0.6759], ["O", 0.3899, 0.3787, 0.5404], ["O", 0.3739, 0.9904, 0.796], ["O", 0.3167, 0.5464, 0.7061], ["O", 0.6905, 0.8486, 0.0982], ["O", 0.3426, 0.1312, 0.5797], ["O", 0.5338, 0.6956, 0.1393], ["Nb", 0.3872, 0.9888, 0.6425], ["Ga", 0.325, 0.8755, 0.8983], ["O", 0.027, 0.9711, 0.6232], ["O", 0.1375, 0.6957, 0.0314], ["O", 0.6004, 0.4989, 0.9822], ["O", 0.5309, 0.4845, 0.7211], ["O", 0.8801, 0.1535, 0.1763], ["O", 0.2373, 0.3334, 0.703], ["Ga", 0.4926, 0.5508, 0.0936], ["Nb", 0.2228, 0.6098, 0.1417], ["O", 0.607, 0.3353, 0.3847], ["O", 0.3143, 0.7556, 0.7959], ["O", 0.7, 0.033, 0.7467], ["O", 0.7586, 0.3596, 0.2071], ["O", 0.6393, 0.7786, 0.3545], ["O", 0.2995, 0.8679, 0.5971], ["Nb", 0.6726, 0.6677, 0.4632], ["O", 0.8271, 0.6495, 0.4831], ["O", 0.3438, 0.5657, 0.049], ["Nb", 0.411, 0.2273, 0.0137], ["O", 0.0761, 0.1282, 0.8311], ["Nb", 0.7047, 0.7256, 0.2106], ["O", 0.4169, 0.2395, 0.1669], ["O", 0.8546, 0.3996, 0.0131], ["O", 0.9555, 0.378, 0.7866], ["O", 0.6245, 0.0324, 0.9576], ["O", 0.5087, 0.4461, 0.1976], ["Nb", 0.8908, 0.3077, 0.1473], ["Ga", 0.9516, 0.6708, 0.0651], ["Nb", 0.6892, 0.1529, 0.8596], ["Ga", 0.7868, 0.2533, 0.5772], ["O", 0.5364, 0.9499, 0.6153], ["Ga", 0.6385, 0.4359, 0.271], ["O", 0.1634, 0.4556, 0.9031], ["O", 0.1614, 0.9031, 0.8838], ["O", 0.7884, 0.6372, 0.0814], ["O", 0.858, 0.9736, 0.4117], ["O", 0.7057, 0.1168, 0.3075], ["Ga", 0.1176, 0.1645, 0.9754], ["O", 0.6318, 0.7474, 0.5939], ["Nb", 0.6047, 0.1833, 0.4022], ["O", 0.4142, 0.3772, 0.8841], ["O", 0.0039, 0.7805, 0.4449]]}, "structure_after_r2scan": {"lattice_angstrom": [[11.415, 0.331, 0.053], [0.331, 12.056, -0.174], [0.053, -0.174, 11.462]], "sites_fractional": [["O", 0.6994, 0.5814, 0.29], ["O", 0.2779, 0.7082, 0.2224], ["O", 0.746, 0.4677, 0.8277], ["O", 0.8301, 0.2022, 0.981], ["O", 0.6591, 0.2687, 0.7714], ["O", 0.6285, 0.1725, 0.5532], ["O", 0.2668, 0.2109, 0.9324], ["O", 0.1233, 0.7017, 0.6233], ["Nb", 0.4462, 0.5034, 0.5844], ["O", 0.4928, 0.8924, 0.9351], ["Nb", 0.0163, 0.4148, 0.9264], ["O", 0.0249, 0.0257, 0.3672], ["O", 0.1068, 0.2035, 0.5894], ["Nb", 0.873, 0.0894, 0.381], ["Nb", 0.9979, 0.1235, 0.6736], ["O", 0.2881, 0.8545, 0.0364], ["Ga", 0.855, 0.4472, 0.7063], ["O", 0.788, 0.3767, 0.5901], ["O", 0.0245, 0.6491, 0.1816], ["O", 0.428, 0.0879, 0.0524], ["Ga", 0.1172, 0.4171, 0.3227], ["Ga", 0.3842, 0.8023, 0.1553], ["Nb", 0.6442, 0.9118, 0.9545], ["O", 0.9423, 0.5658, 0.9229], ["O", 0.5803, 0.5404, 0.4962], ["O", 0.8831, 0.1715, 0.5201], ["Nb", 0.695, 0.8577, 0.6939], ["O", 0.839, 0.7862, 0.2541], ["O", 0.4079, 0.9345, 0.2327], ["O", 0.8456, 0.8397, 0.6389], ["Ga", 0.2866, 0.4479, 0.8155], ["O", 0.5791, 0.2582, 0.9613], ["O", 0.0665, 0.5299, 0.4321], ["O", 0.1919, 0.4811, 0.2047], ["Nb", 0.5848, 0.3954, 0.8565], ["O", 0.9916, 0.3518, 0.2564], ["Ga", 0.0011, 0.7778, 0.2717], ["O", 0.0754, 0.8803, 0.1856], ["O", 0.946, 0.8252, 0.9831], ["Ga", 0.7757, 0.5281, 0.9755], ["O", 0.454, 0.1433, 0.3407], ["O", 0.0434, 0.2804, 0.0215], ["O", 0.2153, 0.0997, 0.2295], ["Nb", 0.102, 0.8657, 0.9974], ["Nb", 0.9988, 0.6306, 0.5332], ["Ga", 0.072, 0.0357, 0.2094], ["Ga", 0.9396, 0.8922, 0.5204], ["O", 0.3738, 0.6449, 0.5274], ["O", 0.199, 0.3254, 0.421], ["O", 0.0923, 0.0331, 0.0411], ["Nb", 0.2506, 0.2695, 0.5613], ["O", 0.945, 0.5578, 0.6586], ["Nb", 0.3732, 0.0836, 0.2105], ["Nb", 0.284, 0.721, 0.6443], ["O", 0.6947, 0.7903, 0.8371], ["O", 0.8382, 0.1515, 0.7374], ["O", 0.3963, 0.3732, 0.5297], ["O", 0.3571, 0.0034, 0.7841], ["O", 0.3194, 0.5528, 0.7062], ["O", 0.6774, 0.8587, 0.1032], ["O", 0.3492, 0.1319, 0.5681], ["O", 0.5213, 0.7093, 0.1407], ["Nb", 0.3947, 0.9909, 0.6322], ["Ga", 0.3345, 0.8809, 0.884], ["O", 0.0226, 0.982, 0.6154], ["O", 0.1302, 0.6981, 0.0026], ["O", 0.608, 0.5039, 0.9862], ["O", 0.5335, 0.4627, 0.7197], ["O", 0.9285, 0.1359, 0.2082], ["O", 0.2426, 0.344, 0.7032], ["Ga", 0.4913, 0.5638, 0.0945], ["Nb", 0.212, 0.6093, 0.1216], ["O", 0.6108, 0.3477, 0.3862], ["O", 0.356, 0.7597, 0.7809], ["O", 0.7018, 0.9966, 0.8067], ["O", 0.7545, 0.3367, 0.2006], ["O", 0.6269, 0.7738, 0.3587], ["O", 0.3091, 0.8701, 0.5822], ["Nb", 0.6751, 0.6587, 0.4559], ["O", 0.8359, 0.6478, 0.4773], ["O", 0.3469, 0.5782, 0.0289], ["Nb", 0.4043, 0.2411, 0.0089], ["O", 0.0687, 0.1207, 0.8134], ["Nb", 0.7009, 0.7366, 0.2037], ["O", 0.3649, 0.2691, 0.1561], ["O", 0.8765, 0.4158, 0.0379], ["O", 0.9744, 0.3605, 0.7844], ["O", 0.6612, 0.0607, 0.0074], ["O", 0.5034, 0.4601, 0.2005], ["Nb", 0.8985, 0.287, 0.1472], ["Ga", 0.9527, 0.6801, 0.0361], ["Nb", 0.72, 0.1527, 0.8888], ["Ga", 0.7515, 0.2395, 0.626], ["O", 0.5531, 0.9466, 0.6306], ["Ga", 0.643, 0.4398, 0.2654], ["O", 0.1684, 0.4641, 0.9249], ["O", 0.1641, 0.8927, 0.8555], ["O", 0.7858, 0.6506, 0.0728], ["O", 0.8189, 0.96, 0.438], ["O", 0.7168, 0.1356, 0.3178], ["Ga", 0.1242, 0.1542, 0.9572], ["O", 0.6389, 0.7374, 0.6016], ["Nb", 0.5921, 0.2024, 0.4014], ["O", 0.4143, 0.3823, 0.8941], ["O", 0.0136, 0.7773, 0.4343]]}, "run_times": ["r²SCAN and HSE06 on the channel's crystal in our DFT code (4 atoms): 11 s on 16 vCPUs (Intel Xeon).", "melt and quench of the insulator on the channel with PET-MAD, 10 runs (289 atoms): 791 to 2,173 s each on 16 vCPUs (AMD EPYC, Intel Xeon).", "r²SCAN relaxation of the stack in our DFT code, 10 runs (379 atoms): 375 to 1,860 s each on 16 vCPUs (AMD EPYC, Intel Xeon).", "melt, quench and vibrations of the glass with PET-MAD, on its energy's gradient, 6 runs (105 atoms): 4,469 to 4,673 s each on 4 vCPUs (AMD EPYC).", "r²SCAN relaxation of the glass in our DFT code, 6 runs (105 atoms): 215 to 666 s each on 16 vCPUs (AMD EPYC, Intel Xeon).", "levels of the glass in our DFT code, once with HSE06 and twice with dielectric-dependent PBE0, 6 runs (105 atoms): 291 to 529 s each on 16 vCPUs (AMD EPYC, Intel Xeon)."]}